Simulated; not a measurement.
{"formula": "YMoO3", "space_group": "Pnma", "property": "band gap", "method": {"name": "HSE06, without phonons or spin–orbit coupling", "program": "dft", "known_error": "In our one test on a magnet of a 4d or 5d metal HSE06's gap was about 2 eV wider than the measured one, and in 44 magnetic insulators of 3d metals it missed by 0.7 eV on average."}, "notes": ["Excitations within a partly filled d shell can absorb light far below this gap.", "An atomic sphere holds only a third to three quarters of a 4d or 5d ion's spin.", "Coordinates of k are in the reciprocal axes of the conventional cell.", "The remaining notes are on the crystal's structure and ground state.", "The gap in r²SCAN+U may be too narrow, but a U on Mo or W can also open a gap in a crystal that is really a metal.", "r²SCAN+U can choose the wrong magnetic order, or give one to a crystal that really has none."], "caution": "Some of these results are doubtful; see the notes after them.", "values": {"band_gap_eV": 2.86, "gap_type": "direct", "valence_top_at": "zone-boundary point k = (0, 0.5, 0.5)", "conduction_bottom_at": "zone-boundary point k = (0, 0.5, 0.5)", "least_direct_gap_eV": 2.86, "sizes_of_the_largest_moments_within_atomic_spheres_μB": {"Mo": 1.62}}, "structure": {"cell": {"a": 5.802, "b": 7.851, "c": 5.432}, "sites": [["Y", "4c", 0.0679, 0.25, 0.4791], ["Mo", "4a", 0, 0, 0], ["O", "4c", 0.4348, 0.25, 0.6371], ["O", "8d", 0.1915, 0.5669, 0.6839]], "relaxed_in": "r²SCAN+U (U = 2.7 eV on Mo)", "starting_structure": "a calculated one from the Alexandria database"}, "ground_state": {"method": "r²SCAN+U", "program": "dft", "energy_above_hull_meV_per_atom": 0, "band_gap_eV": 3.16, "magnetic_order": "antiferromagnetic"}, "notes_on_the_results": {"notes": ["HSE06 can hold up moments and open a false gap in a compound of a 4d or 5d metal that is really a metal, as many ruthenates and molybdates are.", "The remaining notes are on the crystal's structure and ground state.", "Learned potentials relaxed some other structures of this formula and put them higher, and DFT didn't calculate them, so one may still be lower."]}, "run_times": {"this_property": ["HSE06 single point with band energies (20 atoms, 24 k-points, bands at 2 k-points, spin-polarised): 35 s on 16 vCPUs (AMD EPYC).", "PBEsol+U single point (20 atoms, 12 k-points, spin-polarised): 6 s on 4 vCPUs (AMD EPYC 9R45).", "HSE06 single point (20 atoms, 24 k-points, spin-polarised): 90 s on 16 vCPUs (AMD EPYC).", "Together these used 34 vCPU-minutes."]}}